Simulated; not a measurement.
{"formula": "Cs3Pu(PO4)2", "space_group": "C2/m", "property": "relaxed structure and formation energy", "method": {"name": "r²SCAN+U (U = 1 eV on Pu)", "program": "dft", "known_error": "On 18 oxides and halides of Np and Pu in our tests, each left out of the fit of its elements' energies, it missed measured formation enthalpies by 0.04 eV per atom on average, but, partly against estimated enthalpies, it put some halides 0.05 to 0.27 too low."}, "notes": ["A learned potential took the relaxation's first steps, and DFT finished it. No distortion of lower symmetry was looked for, except any that an order of spins or orbitals brings, so the crystal may be unstable against one.", "The values with spin–orbit coupling rest on a further run, with no atom moved and the spins started along c. All the others leave it out.", "The hull is built from a list of measured and predicted phases of these elements, in the same method. Most of those were relaxed by a learned potential and then loosely by DFT, which in a few left the potential's cell as it was.", "The energies of the metals with a U, and of O₂, F₂ and Cl₂, each have a shift that is fitted to measured formation enthalpies.", "The density takes Pu's mass number as 244.", "A label such as Cs1 counts that element's sites, in the structure's order.", "The formation energy is relative to bcc Cs, Pu's fitted energy, black P (measured enthalpies usually start from red P or else from white P, which lies higher) and O₂'s fitted energy.", "The moments on plutonium are the spins alone, without the orbital moment, which opposes the spin and is usually as large or larger. The real moments on plutonium, and their order, may be quite different, or they may vanish. With five 5f electrons plutonium's real moment is about 1 μB at most, and with six it is zero, so a larger spin here doesn't mean a larger real moment.", "Plutonium has no stable isotope, so this crystal is radioactive.", "The formation energy isn't corrected for spin–orbit coupling.", "In our tests on NpO₂ and PuO₂, the gap in r²SCAN+U was 0.9 to 1.4 eV too narrow (against the measured gaps in McCleskey et al., J. Appl. Phys. 113, 013515, 2013).", "With spin–orbit coupling a gap in r²SCAN+U is usually too narrow, so it needn't be nearer the real one than the gap without.", "r²SCAN+U can choose the wrong magnetic order, or give one to a crystal that really has none."], "caution": "Some of these results are doubtful; see the notes after them.", "structure": {"cell": {"a": 10.277, "b": 5.88, "c": 8.566, "beta": 90.35}, "sites": [["Cs", "2a", 0, 0, 0], ["Cs", "4i", 0.3272, 0, 0.2347], ["Pu", "2c", 0, 0, 0.5], ["P", "4i", 0.3378, 0, 0.7162], ["O", "4i", 0.2001, 0, 0.6402], ["O", "4i", 0.3266, 0, 0.8933], ["O", "8j", 0.0869, 0.2847, 0.3379]], "relaxed_in": "r²SCAN+U (U = 1 eV on Pu)", "before_relaxation": {"source": "a calculated one from the Alexandria database", "space_group": "P-3m1", "cell": {"a": 5.942, "c": 8.699}, "sites": [["Cs", "1a", 0, 0, 0], ["Cs", "2d", "1/3", "2/3", 0.2327], ["Pu", "1b", 0, 0, 0.5], ["P", "2d", "1/3", "2/3", 0.7138], ["O", "2d", "1/3", "2/3", 0.8905], ["O", "6i", 0.1897, 0.8103, 0.653]]}}, "values": {"formation_energy_eV_per_atom": -2.781, "energy_above_hull_meV_per_atom": 0, "band_gap_eV": 2.1, "gap_is_direct": true, "least_direct_gap_eV": 2.1, "density_g_per_cm3": 5.34, "volume_Å3_per_atom": 18.49, "magnetic_order": "ferromagnetic", "kind_of_order_is_decided_in_this_method": false, "net_moment_μB_per_formula_unit": 5.0, "band_gap_with_spin_orbit_eV": 1.97, "dimensions_of_bonding": 3, "is_polar": false, "nearest_neighbours_Å": {"P–O": 1.52, "Pu–O": 2.35, "Cs–O": 2.92}, "neighbours": {"Cs1": "12 O at 3.46 to 3.72 Å", "Cs2": "9 O at 2.92 to 3.51 Å [2 more O at 3.72 to 3.73 Å]", "Pu": "6 O (4 at 2.35 and 2 at 2.38 Å) [PuO₆ octahedron]", "P": "4 O (1 at 1.52, 1 at 1.55 and 2 at 1.56 Å)", "O1": "1 P at 1.55 Å, 1 Pu at 2.38 Å and 4 Cs (2 at 3.14 and 2 at 3.72 Å)", "O2": "1 P at 1.52 Å and 6 Cs (1 at 2.92 and 5 at 3.48 to 3.55 Å)", "O3": "1 P at 1.56 Å, 1 Pu at 2.35 Å and 3 Cs (1 at 3.08, 1 at 3.12 and 1 at 3.46 Å)"}, "shortest_distances_of_other_pairs_Å": {"Cs–P": 3.42, "Cs–Cs": 3.91}, "lowest_mixture_of_other_formulas": [{"formula": "Cs3PO4", "space_group": "Pnma", "share_of_atoms": 0.571, "formation_energy_eV_per_atom": -2.422, "structure_is_from": "the Materials Project"}, {"formula": "PuPO4", "space_group": "P2_1/c", "share_of_atoms": 0.429, "formation_energy_eV_per_atom": -3.209, "structure_is_from": "the Materials Project"}], "energy_above_that_mixture_meV_per_atom": -22}, "notes_on_the_results": {"notes": ["The lowest orders that were compared lie within 1 meV per magnetic atom of each other, so in this method the crystal would order only below about 10 K, if at all, unless other pairs of spins couple more strongly.", "The crystal's relaxation began in space group P-3m1 with 14 atoms in the primitive cell, and didn't keep that symmetry.", "Through its 6 O, Pu shares corners with 6 P. Through its 4 O, P shares corners with 3 Pu. That count leaves out Cs.", "No other structure of this formula was found to lie lower.", "The magnetic order is undecided, since the lowest states are too close to rank with confidence.", "Occupations of the f shells' natural orbitals, out of 1 for each spin, with U = 1 eV on Pu: Pu, majority 1.00, 0.99 × 4, 0.07, 0.05 and minority 0.05, 0.04, 0.03, 0.02 × 3, 0.00. These 5f orbitals are found without spin–orbit coupling, which would mix them, so the real states are combinations of them.", "The electrons with a U may settle in several states, and this is the lowest that a search found in this cell. The orbitals with a U have less symmetry than the starting structure, and the atoms were free to follow. An order of f orbitals can distort a crystal far more here than it really does.", "The band gap is direct, at the zone-boundary point k = (0.5, 0.5, −0.5). Both edges of the gap belong to the majority spin. The valence bands are as high at the zone-boundary point k = (0.5, 0.5, 0), to within 0.01 eV. Here k is in the reciprocal axes of the conventional cell."]}, "run_times": {"relaxation_and_ground_state": ["The learned potential PET-OMat, first guess at the structure, which DFT may not use (14 atoms): 8 s on 4 vCPUs (AMD EPYC).", "r²SCAN+U single point, 16 runs (spin-polarised): from 29 s (14 atoms, 24 k-points, light settings) to 2.3 min (14 atoms, 36 k-points) on 4 vCPUs (Intel Xeon), summing to 21 min.", "r²SCAN+U single point, 2 runs (28 atoms, 18 k-points, spin-polarised, light settings): 15 to 23 s each on 16 vCPUs (Intel Xeon).", "r²SCAN+U search for the lowest filling of the orbitals, 3 runs (14 atoms, spin-polarised, light settings): from 44 s (16 k-points) to 5.5 min (18 k-points) on 4 vCPUs (Intel Xeon), summing to 11 min.", "r²SCAN+U relaxation, 6 runs (spin-polarised): from 82 s (14 atoms, 36 k-points, 7 steps) to 5.4 min (14 atoms, 36 k-points, 14 steps) on 16 vCPUs (Intel Xeon), summing to 18 min.", "r²SCAN+U single point with band energies, 2 runs (14 atoms, 196 k-points, spin-polarised): 42 s (bands at 52 k-points) and 72 s (bands at 88 k-points) on 16 vCPUs (Intel Xeon).", "r²SCAN+U single point with band energies (14 atoms, 24 k-points, bands at 15 k-points, spin-polarised): 79 s on 4 vCPUs (Intel Xeon).", "r²SCAN+U+SOC single point with band energies, 2 runs (14 atoms, 24 k-points): 82 s (bands at 15 k-points) and 9.5 min (with a search for the band edges over many further k-points) on 16 vCPUs (Intel Xeon).", "Together these used 11 vCPU-hours."]}}